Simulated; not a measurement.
{"formula": "RbCu2IBr2", "space_group": "P2_1/m", "property": "Bader charges", "method": {"name": "r²SCAN+rVV10, with Bader's analysis of the density", "program": "our DFT code", "known_error": "In our tests on over 100 crystals, our DFT code's and VASP's mean charges of an element differed by 0.01 e in the median, and by about 0.3 e at most, in perchlorates, where our DFT code's match a calculation with all the electrons."}, "notes": ["A Bader charge is not an oxidation state: in a salt it's usually smaller, and in an alloy it also counts how the atoms share the space.", "Our own script averages the atoms' charges, and gives any maximum of the density on a bond between two like atoms of a non-metal or metalloid to those atoms.", "The values leave out spin–orbit coupling.", "The remaining notes are on the crystal's structure and ground state.", "r²SCAN+rVV10 puts Cu's and Ag's filled d levels too high, so such a compound's gap is typically 1 to 2 eV too narrow, and can close."], "values": {"mean_charges_e": {"Rb": 0.85, "Cu": 0.42, "I": -0.38, "Br": -0.65}, "mean_basin_volumes_Å3": {"Rb": 28.3, "Cu": 13.9, "I": 42.0, "Br": 35.7}}, "structure": {"cell": {"a": 7.845, "b": 5.453, "c": 8.429, "beta": 109.66}, "sites": [["Rb", "2e", 0.1676, 0.25, 0.3491], ["Cu", "4f", 0.3904, 0.5002, 0.848], ["I", "2e", 0.6952, 0.25, 0.9172], ["Br", "2e", 0.109, 0.25, 0.7341], ["Br", "2e", 0.6185, 0.25, 0.4]], "relaxed_in": "r²SCAN+rVV10", "starting_structure": "a calculated one from the Open Quantum Materials Database"}, "ground_state": {"method": "r²SCAN+rVV10", "program": "our DFT code", "energy_above_hull_meV_per_atom": 0, "magnetic_order": "none"}, "run_times": {"this_property": ["Our DFT code, r²SCAN+rVV10 single point with Bader charges (12 atoms, 120 k-points): 30 s on 16 vCPUs (Intel Xeon)."]}}